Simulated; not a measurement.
{"formula": "RbMn3O6", "space_group": "C2/m", "property": "effective masses", "method": {"name": "r²SCAN+U without spin–orbit coupling or phonons, as the bare bands' conductivity masses, averaged over each edge's carriers at 300 K", "program": "The DFT code and BoltzTraP2 26.3.1"}, "notes": ["A carrier's mass is the harmonic mean over directions.", "The distance to the next band is the least at one k-point, among the states within 0.1 eV of the edge.", "The moments are held in their order, which a real crystal may have lost at 300 K. Another order, even of nearly the same energy, can halve or double a heavy mass.", "Values are capped at 50 mₑ. A heavier mass is only rough, and the interpolation's noise can make it far too light.", "These masses can depend strongly on the U, and with the same U two codes differed by a quarter in one of our tests. Real carriers in such a crystal may hop as small polarons, which are left out.", "The remaining notes are on the crystal's structure and ground state.", "In our tests on oxides, the gap in r²SCAN with a U missed measured ones by 0.5 eV on average, and was about as often too wide as too narrow.", "r²SCAN+U can choose the wrong magnetic order, or give one to a crystal that really has none."], "caution": "Some of these results are doubtful; see the notes after them.", "structure": {"cell": {"a": 5.135, "b": 8.564, "c": 7.071, "beta": 106.46}, "sites": [["Rb", "2a", 0, 0, 0], ["Mn", "2d", 0, 0.5, 0.5], ["Mn", "4h", 0, 0.1651, 0.5], ["O", "4i", 0.1907, 0, 0.6538], ["O", "8j", 0.2278, 0.3316, 0.6403]], "relaxed_in": "r²SCAN+U (U = 1.7 eV on Mn)", "starting_structure": "a calculated one, made by putting other elements into a structure from the Materials Project or the Crystallography Open Database and relaxing it with the learned potential PET-OMat"}, "values": {"electron_mass_mₑ": 2.8, "electron_masses_by_direction_mₑ": {"along b": 1.8, "along a": 2.0, "normal to the ab plane": "over 50"}, "electron_density_of_states_mass_mₑ": 4.3, "effective_density_of_conduction_states_at_300_K_per_cm3": 2.3e+20, "distance_to_the_next_conduction_band_of_its_spin_eV": 0.16, "hole_mass_mₑ": 26, "hole_masses_by_direction_mₑ": {"along b": 14, "along a": 26, "normal to the ab plane": "over 50"}, "hole_density_of_states_mass_mₑ": 24, "effective_density_of_valence_states_at_300_K_per_cm3": 3e+21, "distance_to_the_next_valence_band_of_its_spin_eV": 1.53}, "ground_state": {"method": "r²SCAN+U", "program": "dft", "energy_above_hull_meV_per_atom": 0, "magnetic_order": "antiferromagnetic"}, "notes_on_the_results": {"notes": ["Electrons: 1.75 mₑ along b, 1.98 along a and 310 normal to the ab plane, with a harmonic mean of 2.77. Their density-of-states mass, with all bands and valleys, is 4.34 mₑ. At the edge's own wavevector, the next band of its spin lies 0.31 eV higher. Among the states within 0.1 eV of the edge, that vertical distance falls to about 0.16 eV.", "Holes: 13.7 mₑ along b, 25.7 along a and 470 normal to the ab plane, with a harmonic mean of 26.3. Their density-of-states mass, with all bands and valleys, is 24.4 mₑ. At the edge's own wavevector, the next band of its spin lies 1.63 eV lower. Among the states within 0.1 eV of the edge, that vertical distance falls to about 1.53 eV.", "The gap of these bands, 1.28 eV, is well under HSE06's, 2.58, but HSE06 can overstate the gaps of such compounds, so either may be the nearer.", "The magnetic cell is twice as large as the crystal's primitive cell. That folds the bands, so the next band can be the same one, brought from another wavevector."], "on_the_method": {"known_error": "We have no test on magnets or on bands as narrow as its holes', whose masses depend strongly on the functional and the U, and whose real carriers often hop as small polarons."}}, "run_times": {"this_property": ["r²SCAN+U single point with band energies, 6 runs (20 atoms, 180 k-points, spin-polarised): from 19 s (bands at 52 k-points) to 96 s (bands at 175 k-points) on 16 vCPUs, summing to 4.6 min.", "BoltzTraP2, band interpolation and Boltzmann transport (20 atoms, 10 bands, 482 irreducible k-points): 6 s on 4 vCPUs (AMD EPYC).", "Together these used 74 vCPU-minutes."]}}